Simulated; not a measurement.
{"series": "On the (10-14) face of a dichloride of the CdCl₂ type, a metal atom takes 1 NMe₂ in exchange for the surface's halide", "what_changes": "the compound", "about": "These values are gathered from the members' own records, and the series may have further members that aren't given here. A pair of members is compared in the methods that have both. The methods disagree on it if two put it in opposite orders, each by more than any stated margin, and it's otherwise too close to tell if one is within that margin. Signs are counted likewise. A percentage is null where the mean size is within the margin. Agreement between methods doesn't show that they're right.", "quantities": [{"quantity": "the energy to take up the last ligand from its acid, in eV", "methods_and_checks": ["A model of a step in thermal atomic layer etching. Materials and reagents are varied systematically, so this pair needn't be a known or workable etch. Each value is the energy of its equation's right side less the left, so a large positive one is a very unfavourable step. What isn't in square brackets is a gas. Each gas is the one written molecule, though some would condense or form dimers, as those of Al and Ga do strongly. Plane-wave PAW DFT, with no zero-point terms. Learned potentials proposed the structures, r²SCAN+rVV10 converged them, and any other method is a single point on those. RPBE has no dispersion term, so can put a state that dispersion binds, as it does a large adsorbed molecule, far too high. This sort missed our check against the temperatures at which chlorosilanes and TiCl₄ begin to etch fluoride powders, which tests only an order. Over 17 cases, the energy of an atom's whole removal from one flat face in r²SCAN+rVV10 put 28 of 38 like pairs (74%) in the measured order, where the mark was 75% and chance gives 50%. Those cases rest on seven slabs, and no other ligand or sort of surface was tested. With two or more ligands on the atom, one search alone can miss a far lower form. "], "members": [{"member": "CoCl₂", "note": "[surface] + HNMe₂ → [Co with 1 NMe₂] + HCl. NMe₂ is dimethylamide. HSE06-D3(BJ) and rev-vdW-DF2 are less sure here.", "r²SCAN+rVV10": 0.62, "HSE06-D3(BJ)": 0.75, "rev-vdW-DF2": 0.52, "RPBE": 0.92}, {"member": "MgCl₂", "note": "[surface] + HNMe₂ → [Mg with 1 NMe₂] + HCl. NMe₂ is dimethylamide.", "r²SCAN+rVV10": 1.15, "HSE06-D3(BJ)": 1.14, "rev-vdW-DF2": 1.04, "RPBE": 1.37, "ωB97M-V": 1.09}, {"member": "MnCl₂", "note": "[surface] + HNMe₂ → [Mn with 1 NMe₂] + HCl. NMe₂ is dimethylamide.", "r²SCAN+rVV10": 1.0, "HSE06-D3(BJ)": 1.06, "rev-vdW-DF2": 0.88, "RPBE": 1.25, "ωB97M-V": 1.01}, {"member": "NiCl₂", "note": "[surface] + HNMe₂ → [Ni with 1 NMe₂] + HCl. NMe₂ is dimethylamide. rev-vdW-DF2 is less sure here.", "r²SCAN+rVV10": 0.63, "HSE06-D3(BJ)": 0.73, "rev-vdW-DF2": 0.52, "RPBE": 0.94}], "agreement": {"margin": 0.03, "all methods but RPBE": {"on_each_member's_sign": {"agree": 4, "disagree": 0}, "on_each_pair's_order": {"agree": 5, "disagree": 0, "too_close_to_tell": 1}}, "all methods": {"on_each_member's_sign": {"agree": 4, "disagree": 0}, "on_each_pair's_order": {"agree": 5, "disagree": 0, "too_close_to_tell": 1}}, "HSE06-D3(BJ) against r²SCAN+rVV10": {"on_each_member's_sign": {"agree": 4, "disagree": 0}, "on_each_pair's_order": {"agree": 5, "disagree": 0, "too_close_to_tell": 1}, "mean_difference": 0.07, "mean_absolute_difference_as_percent_of_the_mean_size": 8.8, "mean_absolute_difference_in_changes_between_members_as_percent_of_their_mean_size": 23.5}, "rev-vdW-DF2 against r²SCAN+rVV10": {"on_each_member's_sign": {"agree": 4, "disagree": 0}, "on_each_pair's_order": {"agree": 5, "disagree": 0, "too_close_to_tell": 1}, "mean_difference": -0.11, "mean_absolute_difference_as_percent_of_the_mean_size": 12.9, "mean_absolute_difference_in_changes_between_members_as_percent_of_their_mean_size": 3.1}, "ωB97M-V against r²SCAN+rVV10": {"on_each_member's_sign": {"agree": 2, "disagree": 0}, "on_each_pair's_order": {"agree": 1, "disagree": 0}, "mean_difference": -0.025, "mean_absolute_difference_as_percent_of_the_mean_size": 3.3, "mean_absolute_difference_in_changes_between_members_as_percent_of_their_mean_size": 46.7}, "RPBE against r²SCAN+rVV10": {"on_each_member's_sign": {"agree": 4, "disagree": 0}, "on_each_pair's_order": {"agree": 5, "disagree": 0, "too_close_to_tell": 1}, "mean_difference": 0.27, "mean_absolute_difference_as_percent_of_the_mean_size": 31.8, "mean_absolute_difference_in_changes_between_members_as_percent_of_their_mean_size": 16.3}}}, {"quantity": "the energy for the atom to leave with its ligands, in eV", "methods_and_checks": ["A model of a step in thermal atomic layer etching. Materials and reagents are varied systematically, so this pair needn't be a known or workable etch. Each value is the energy of its equation's right side less the left, so a large positive one is a very unfavourable step. What isn't in square brackets is a gas. Each gas is the one written molecule, though some would condense or form dimers, as those of Al and Ga do strongly. Plane-wave PAW DFT, with no zero-point terms. Learned potentials proposed the structures, r²SCAN+rVV10 converged them, and any other method is a single point on those. RPBE has no dispersion term, so can put a state that dispersion binds, as it does a large adsorbed molecule, far too high. This sort missed our check against the temperatures at which chlorosilanes and TiCl₄ begin to etch fluoride powders, which tests only an order. Over 17 cases, the energy of an atom's whole removal from one flat face in r²SCAN+rVV10 put 28 of 38 like pairs (74%) in the measured order, where the mark was 75% and chance gives 50%. Those cases rest on seven slabs, and no other ligand or sort of surface was tested. With two or more ligands on the atom, one search alone can miss a far lower form. "], "members": [{"member": "CoCl₂", "note": "[Co with 1 NMe₂] → [vacancy] + CoCl(NMe₂). HSE06-D3(BJ) and rev-vdW-DF2 are less sure here.", "r²SCAN+rVV10": 3.07, "HSE06-D3(BJ)": 3.28, "rev-vdW-DF2": 2.31, "RPBE": 0.77}, {"member": "MgCl₂", "note": "[Mg with 1 NMe₂] → [vacancy] + MgCl(NMe₂).", "r²SCAN+rVV10": 3.88, "HSE06-D3(BJ)": 3.96, "rev-vdW-DF2": 3.55, "RPBE": 2.2, "ωB97M-V": 3.92}, {"member": "MnCl₂", "note": "[Mn with 1 NMe₂] → [vacancy] + MnCl(NMe₂).", "r²SCAN+rVV10": 3.12, "HSE06-D3(BJ)": 3.32, "rev-vdW-DF2": 2.56, "RPBE": 1.06, "ωB97M-V": 3.49}, {"member": "NiCl₂", "note": "[Ni with 1 NMe₂] → [vacancy] + NiCl(NMe₂). rev-vdW-DF2 is less sure here.", "r²SCAN+rVV10": 3.46, "HSE06-D3(BJ)": 3.34, "rev-vdW-DF2": 2.77, "RPBE": 1.09}], "agreement": {"margin": 0.03, "all methods but RPBE": {"on_each_member's_sign": {"agree": 4, "disagree": 0}, "on_each_pair's_order": {"agree": 5, "disagree": 0, "too_close_to_tell": 1}}, "all methods": {"on_each_member's_sign": {"agree": 4, "disagree": 0}, "on_each_pair's_order": {"agree": 5, "disagree": 0, "too_close_to_tell": 1}}, "HSE06-D3(BJ) against r²SCAN+rVV10": {"on_each_member's_sign": {"agree": 4, "disagree": 0}, "on_each_pair's_order": {"agree": 5, "disagree": 0, "too_close_to_tell": 1}, "mean_difference": 0.0925, "mean_absolute_difference_as_percent_of_the_mean_size": 4.5, "mean_absolute_difference_in_changes_between_members_as_percent_of_their_mean_size": 40.1}, "rev-vdW-DF2 against r²SCAN+rVV10": {"on_each_member's_sign": {"agree": 4, "disagree": 0}, "on_each_pair's_order": {"agree": 6, "disagree": 0}, "mean_difference": -0.585, "mean_absolute_difference_as_percent_of_the_mean_size": 17.3, "mean_absolute_difference_in_changes_between_members_as_percent_of_their_mean_size": 51.3}, "ωB97M-V against r²SCAN+rVV10": {"on_each_member's_sign": {"agree": 2, "disagree": 0}, "on_each_pair's_order": {"agree": 1, "disagree": 0}, "mean_difference": 0.205, "mean_absolute_difference_as_percent_of_the_mean_size": 5.9, "mean_absolute_difference_in_changes_between_members_as_percent_of_their_mean_size": 43.4}, "RPBE against r²SCAN+rVV10": {"on_each_member's_sign": {"agree": 4, "disagree": 0}, "on_each_pair's_order": {"agree": 5, "disagree": 0, "too_close_to_tell": 1}, "mean_difference": -2.1, "mean_absolute_difference_as_percent_of_the_mean_size": 62.2, "mean_absolute_difference_in_changes_between_members_as_percent_of_their_mean_size": 83.4}}}, {"quantity": "the energy of the whole removal from this site, in eV", "methods_and_checks": ["A model of a step in thermal atomic layer etching. Materials and reagents are varied systematically, so this pair needn't be a known or workable etch. Each value is the energy of its equation's right side less the left, so a large positive one is a very unfavourable step. What isn't in square brackets is a gas. Each gas is the one written molecule, though some would condense or form dimers, as those of Al and Ga do strongly. Plane-wave PAW DFT, with no zero-point terms. Learned potentials proposed the structures, r²SCAN+rVV10 converged them, and any other method is a single point on those. RPBE has no dispersion term, so can put a state that dispersion binds, as it does a large adsorbed molecule, far too high. This sort missed our check against the temperatures at which chlorosilanes and TiCl₄ begin to etch fluoride powders, which tests only an order. Over 17 cases, the energy of an atom's whole removal from one flat face in r²SCAN+rVV10 put 28 of 38 like pairs (74%) in the measured order, where the mark was 75% and chance gives 50%. Those cases rest on seven slabs, and no other ligand or sort of surface was tested. With two or more ligands on the atom, one search alone can miss a far lower form. "], "members": [{"member": "CoCl₂", "note": "[surface] + HNMe₂ → [vacancy] + CoCl(NMe₂) + HCl. HSE06-D3(BJ) and rev-vdW-DF2 are less sure here.", "r²SCAN+rVV10": 3.69, "HSE06-D3(BJ)": 4.03, "rev-vdW-DF2": 2.83, "RPBE": 1.68, "ωB97M-V": 4.19}, {"member": "MgCl₂", "note": "[surface] + HNMe₂ → [vacancy] + MgCl(NMe₂) + HCl.", "r²SCAN+rVV10": 5.03, "HSE06-D3(BJ)": 5.1, "rev-vdW-DF2": 4.58, "RPBE": 3.57, "ωB97M-V": 5.01}, {"member": "MnCl₂", "note": "[surface] + HNMe₂ → [vacancy] + MnCl(NMe₂) + HCl.", "r²SCAN+rVV10": 4.12, "HSE06-D3(BJ)": 4.38, "rev-vdW-DF2": 3.44, "RPBE": 2.31, "ωB97M-V": 4.5}, {"member": "NiCl₂", "note": "[surface] + HNMe₂ → [vacancy] + NiCl(NMe₂) + HCl. rev-vdW-DF2 is less sure here.", "r²SCAN+rVV10": 4.09, "HSE06-D3(BJ)": 4.08, "rev-vdW-DF2": 3.29, "RPBE": 2.03, "ωB97M-V": 4.31}], "agreement": {"margin": 0.03, "all methods but RPBE": {"on_each_member's_sign": {"agree": 4, "disagree": 0}, "on_each_pair's_order": {"agree": 5, "disagree": 0, "too_close_to_tell": 1}}, "all methods": {"on_each_member's_sign": {"agree": 4, "disagree": 0}, "on_each_pair's_order": {"agree": 5, "disagree": 0, "too_close_to_tell": 1}}, "HSE06-D3(BJ) against r²SCAN+rVV10": {"on_each_member's_sign": {"agree": 4, "disagree": 0}, "on_each_pair's_order": {"agree": 5, "disagree": 0, "too_close_to_tell": 1}, "mean_difference": 0.165, "mean_absolute_difference_as_percent_of_the_mean_size": 4.0, "mean_absolute_difference_in_changes_between_members_as_percent_of_their_mean_size": 30.6}, "rev-vdW-DF2 against r²SCAN+rVV10": {"on_each_member's_sign": {"agree": 4, "disagree": 0}, "on_each_pair's_order": {"agree": 5, "disagree": 0, "too_close_to_tell": 1}, "mean_difference": -0.698, "mean_absolute_difference_as_percent_of_the_mean_size": 16.5, "mean_absolute_difference_in_changes_between_members_as_percent_of_their_mean_size": 33.3}, "ωB97M-V against r²SCAN+rVV10": {"on_each_member's_sign": {"agree": 4, "disagree": 0}, "on_each_pair's_order": {"agree": 5, "disagree": 0, "too_close_to_tell": 1}, "mean_difference": 0.27, "mean_absolute_difference_as_percent_of_the_mean_size": 6.6, "mean_absolute_difference_in_changes_between_members_as_percent_of_their_mean_size": 42.5}, "RPBE against r²SCAN+rVV10": {"on_each_member's_sign": {"agree": 4, "disagree": 0}, "on_each_pair's_order": {"agree": 5, "disagree": 0, "too_close_to_tell": 1}, "mean_difference": -1.83, "mean_absolute_difference_as_percent_of_the_mean_size": 43.4, "mean_absolute_difference_in_changes_between_members_as_percent_of_their_mean_size": 49.4}}}, {"quantity": "the energy of the whole removal from the bulk crystal, in eV", "methods_and_checks": ["A model of a step in thermal atomic layer etching. Materials and reagents are varied systematically, so this pair needn't be a known or workable etch. Each value is the energy of its equation's right side less the left, so a large positive one is a very unfavourable step. What isn't in square brackets is a gas. Each gas is the one written molecule, though some would condense or form dimers, as those of Al and Ga do strongly. Plane-wave PAW DFT, with no zero-point terms. Learned potentials proposed the structures, r²SCAN+rVV10 converged them, and any other method is a single point on those. RPBE has no dispersion term, so can put a state that dispersion binds, as it does a large adsorbed molecule, far too high. This sort missed our check against the temperatures at which chlorosilanes and TiCl₄ begin to etch fluoride powders, which tests only an order. Over 17 cases, the energy of an atom's whole removal from one flat face in r²SCAN+rVV10 put 28 of 38 like pairs (74%) in the measured order, where the mark was 75% and chance gives 50%. Those cases rest on seven slabs, and no other ligand or sort of surface was tested. With two or more ligands on the atom, one search alone can miss a far lower form. "], "members": [{"member": "CoCl₂", "note": "[Co's share of the crystal] + HNMe₂ → CoCl(NMe₂) + HCl.", "r²SCAN+rVV10": 3.14, "HSE06-D3(BJ)": 3.36, "rev-vdW-DF2": 2.6, "RPBE": 1.58, "ωB97M-V": 3.46}, {"member": "MgCl₂", "note": "[Mg's share of the crystal] + HNMe₂ → MgCl(NMe₂) + HCl.", "r²SCAN+rVV10": 4.35, "HSE06-D3(BJ)": 4.41, "rev-vdW-DF2": 3.93, "RPBE": 3.11, "ωB97M-V": 4.32}, {"member": "MnCl₂", "note": "[Mn's share of the crystal] + HNMe₂ → MnCl(NMe₂) + HCl.", "r²SCAN+rVV10": 3.6, "HSE06-D3(BJ)": 3.78, "rev-vdW-DF2": 3.03, "RPBE": 2.1, "ωB97M-V": 3.88}, {"member": "NiCl₂", "note": "[Ni's share of the crystal] + HNMe₂ → NiCl(NMe₂) + HCl.", "r²SCAN+rVV10": 3.28, "HSE06-D3(BJ)": 3.34, "rev-vdW-DF2": 2.58, "RPBE": 1.52, "ωB97M-V": 3.47}], "agreement": {"margin": 0.03, "all methods but RPBE": {"on_each_member's_sign": {"agree": 4, "disagree": 0}, "on_each_pair's_order": {"agree": 5, "disagree": 0, "too_close_to_tell": 1}}, "all methods": {"on_each_member's_sign": {"agree": 4, "disagree": 0}, "on_each_pair's_order": {"agree": 5, "disagree": 1}}, "HSE06-D3(BJ) against r²SCAN+rVV10": {"on_each_member's_sign": {"agree": 4, "disagree": 0}, "on_each_pair's_order": {"agree": 5, "disagree": 0, "too_close_to_tell": 1}, "mean_difference": 0.13, "mean_absolute_difference_as_percent_of_the_mean_size": 3.6, "mean_absolute_difference_in_changes_between_members_as_percent_of_their_mean_size": 15.2}, "rev-vdW-DF2 against r²SCAN+rVV10": {"on_each_member's_sign": {"agree": 4, "disagree": 0}, "on_each_pair's_order": {"agree": 5, "disagree": 0, "too_close_to_tell": 1}, "mean_difference": -0.557, "mean_absolute_difference_as_percent_of_the_mean_size": 15.5, "mean_absolute_difference_in_changes_between_members_as_percent_of_their_mean_size": 22.0}, "ωB97M-V against r²SCAN+rVV10": {"on_each_member's_sign": {"agree": 4, "disagree": 0}, "on_each_pair's_order": {"agree": 5, "disagree": 0, "too_close_to_tell": 1}, "mean_difference": 0.19, "mean_absolute_difference_as_percent_of_the_mean_size": 5.7, "mean_absolute_difference_in_changes_between_members_as_percent_of_their_mean_size": 28.9}, "RPBE against r²SCAN+rVV10": {"on_each_member's_sign": {"agree": 4, "disagree": 0}, "on_each_pair's_order": {"agree": 5, "disagree": 1}, "mean_difference": -1.51, "mean_absolute_difference_as_percent_of_the_mean_size": 42.2, "mean_absolute_difference_in_changes_between_members_as_percent_of_their_mean_size": 41.0}}}]}